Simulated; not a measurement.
{"formula": "ScAg", "space_group": "Pm-3m", "property": "relaxed structure and ground state", "method": {"name": "rev-vdW-DF2", "program": "VASP 6.6.1", "in_general": "The crystal is relaxed with density functional theory in VASP, a plane-wave PAW code, using rev-vdW-DF2, a nonlocal van der Waals functional, with spin. DFT starts from a learned potential's guess (PET-MAD or PET-OMat) where that lies near the starting structure, and from the starting structure too where the guess goes far. A few collinear magnetic orders are tried wherever a moment survives, and the relaxation keeps the starting symmetry unless such an order lowers it. All this is at 0 K, for perfectly ordered crystals, without zero-point energy, spin–orbit coupling or a Hubbard U. VASP gives the energies, forces and stresses, and our own optimiser moves the atoms and the cell, with the stress corrected for the finite cutoff."}, "structure": {"cell": {"a": 3.405}, "sites": [["Sc", "1a", 0, 0, 0], ["Ag", "1b", 0.5, 0.5, 0.5]], "relaxed_in": "rev-vdW-DF2", "starting_structure": "a measured one from the Crystallography Open Database", "before_relaxation": {"space_group": "Pm-3m", "cell": {"a": 3.412}, "sites": [["Sc", "1a", 0, 0, 0], ["Ag", "1b", 0.5, 0.5, 0.5]]}}, "values": {"volume_Å3_per_atom": 19.74, "density_g_per_cm3": 6.43, "formation_energy_eV_per_atom": -0.312, "band_gap_eV": 0.0, "magnetic_order": "none"}, "measured": ["Measured at an unlisted temperature: a = 3.412 Å (Transactions of the Metallurgical Society of AIME 224, 1082, 1962; COD 1509537). The relaxed volume is 0.6% smaller."], "notes_on_the_results": {"notes": ["Relaxed ScAg: space group Pm-3m, 2 atoms in the primitive cell, 19.74 Å³ per atom, 6.43 g/cm³", "Neighbours: Sc has 8 Ag at 2.95 Å and 6 Sc at 3.41 Å. Ag has 8 Sc at 2.95 Å and 6 Ag at 3.41 Å.", "Formation energy: −0.312 eV per atom, from hcp Sc (space group P6_3/mmc) and fcc Ag (space group Fm-3m).", "Magnetism: no moments. No lower state came from starting with parallel spins.", "Band gap (rev-vdW-DF2): none, so it is a metal. The density of states at the Fermi level, averaged over about 0.1 eV, is 0.75 per eV per atom."]}, "run_times": {"this_calculation": ["VASP, rev-vdW-DF2 single point, 3 runs (2 atoms, light settings): from 13 s (11×11×11 k-mesh) to 20 s (11×11×11 k-mesh, spin-polarised) on 16 vCPUs, summing to 50 s.", "The learned potential PET-OMat, finite-difference Hessian to precondition DFT's relaxation, 2 runs (2 atoms): 6 s each on 4 vCPUs (Intel Xeon).", "VASP, rev-vdW-DF2 relaxation, 2 runs (2 atoms, 3 steps): 43 s (2,916 k-points) and 45 s (1,024 k-points) on 16 vCPUs (AMD EPYC).", "VASP, rev-vdW-DF2 single point with band energies (2 atoms, 1,024 k-points, bands at 118 k-points): 21 s on 16 vCPUs (AMD EPYC).", "Together these used 43 vCPU-minutes."]}}